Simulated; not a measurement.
{"formula": "Sr3Rh2Zn", "space_group": "R-3c", "property": "electric field gradients and quadrupole couplings", "method": {"name": "r²SCAN", "program": "dft", "known_error": "In our tests on 74 crystals, 83 quadrupole couplings of various elements lay typically 10% from the measured ones, and within 25% four times in five, though small ones can be far off."}, "notes": ["The gradients are for atoms at rest. Vzz is the tensor's principal value of largest size. A coupling is the size of eQVzz/h, for the isotope's tabulated quadrupole moment Q (Stone, IAEA, INDC(NDS)-0833, 2021)."], "caution": "Some of these results are doubtful; see the notes after them.", "structure": {"cell": {"a": 8.779, "c": 14.918}, "sites": [["Sr", "18e", 0.3198, 0, 0.25], ["Rh", "12c", 0, 0, 0.1628], ["Zn", "6b", 0, 0, 0]], "relaxed_in": "r²SCAN", "starting_structure": "a calculated one from the Alexandria database"}, "values": {"sites": {"Sr": {"Vzz_1e21_V_per_m2": 5.74, "asymmetry": 0.18, "isotope": "87Sr", "quadrupole_coupling_size_MHz": 42.4, "highest_NQR_line_MHz": 7.04}, "Rh": {"Vzz_1e21_V_per_m2": -4.68, "asymmetry": 0.0}, "Zn": {"Vzz_1e21_V_per_m2": -9.31, "asymmetry": 0.0, "Vzz_axis": "along c (towards a neighbouring Rh)", "isotope": "67Zn", "quadrupole_coupling_size_MHz": 27.5, "highest_NQR_line_MHz": 8.24}}}, "ground_state": {"method": "r²SCAN", "program": "dft", "energy_above_hull_meV_per_atom": 42, "magnetic_order": "none"}, "notes_on_the_results": {"notes": ["At Sr and Rh, a coarser mesh of k-points may change the gradient by up to a quarter, or by 0.04 × 10²¹ V/m² where it is small."]}, "run_times": {"this_property": ["r²SCAN single point with electric field gradients (12 atoms, 9×9×9 k-mesh): 12 s on 16 vCPUs (AMD EPYC).", "r²SCAN single point with electric field gradients (12 atoms, 7×7×7 k-mesh): 29 s on 4 vCPUs (AMD EPYC).", "Together these used 5.1 vCPU-minutes."]}}